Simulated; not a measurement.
{"subject": "Diffusion of one Ru adatom on Co(0001) with Mn in a quarter of its top layer", "series": ["Adatoms on Co(0001) with Mn in a quarter of its top layer, in which the adatom changes", "Ru adatoms on Co(0001), with a solute in a quarter of its top layer, in which the solute changes"], "substrate": "The cell has Co₆₀Mn₄ and one adatom, in 10.06 × 10.06 Å at 60°, and is 22.0 Å high. It was cut from the hcp crystal (a = 2.516 Å in RPBE, and r²SCAN+rVV10's c/a of 1.626), with close-packed rows along x, and its lowest 32 atoms are held. The added element's arrangement is a chosen model, p(2×2), and wasn't compared with others, such as mixed, clustered or misfitted ones. In RPBE the slab's moments of over 0.3 μB are all parallel. The clean slab was relaxed in each semilocal method, also from one random shake, which found nothing lower by over 0.02 eV. No other reconstruction was tried, whatever the real face does.", "method": {"RPBE": "Plane-wave PAW in the DFT code, with a cutoff of 420 eV (the middle of a smooth one), 3 × 3 k-points centred on Γ, Gaussian smearing of 0.15 eV extrapolated to zero, and a dipole correction. Spin is collinear, with a free moment. Each site and saddle is converged to 0.03 eV/Å on DFT's own forces, and each saddle's DFT curvature along its path is negative or nearly zero, unless a doubt says otherwise. Forces had an SCF tolerance of 1e-6 eV an atom, which is looser than the default. Each energy had the default, and the program's search for lower electronic states. In a magnetic slab that search keeps the order of the slab's moments.", "r²SCAN+rVV10": "Converged in the same way at its own lattice constant (-2.1%), with a cutoff of 510 eV. RPBE's points didn't give its barriers, so it had a search of its own, from those paths.", "search": "The learned potential PET-OMat-S v1.0.0, corrected to this case's 19 RPBE points, proposed the structures. From 10 unlike places it found 2 sites and traced 1 path between sites, and 5 exchanges with one surface atom, of which DFT followed the lowest if it came within about 0.6 eV of the hops. Every energy here is DFT's, but which sites a saddle joins, and the stability of each point in other directions, rest on that corrected potential. An exchange that DFT didn't follow can still end far below the adatom's lowest site.", "left_out": "The energies have no zero-point or thermal part, and no spin–orbit coupling. The cell is neutral, and the surface has no defects but those named."}, "known_errors": ["No measurement on a strained, capped, alloyed or partly covered metal was compared. Against 87 measured barriers on flat faces, mostly of metals, r²SCAN+rVV10's median error is 26% (0.08 eV), more often too high than too low, which misses our mark of 20%. Between cases that share an adatom or a substrate and differ by over 0.1 eV, it has the right order in 169 of 186 pairs, with a mean error of 47% of the mean difference. The measurements have errors too, and those of different laboratories sometimes differ severalfold. On the 67 that all three have, the median errors are 25% in r²SCAN+rVV10, 26% in PBEsol and 19% in RPBE.", "Against 26 measured adsorption energies of metal atoms, nearly all on metals, r²SCAN+rVV10's median error is 26% (0.53 eV; always guessing the measured median gives 15%), and it binds too strongly in 21. That misses our mark of 10%.", "A harder search from other starts, begun on another potential, was made for 24 random cases of this sort. It changed none of 31 barriers by over 0.03 eV, and 2 more had a value in only one of the searches. Rearranged structures are only met by chance, and it met one over 0.1 eV below the usual search's lowest in 1 of those cases. In one its lowest site was 1.6 eV (20%) higher.", "In 15 random cases on flat metals, two more layers with a finer k-mesh and more vacuum changed barriers by a mean of 0.01 eV (2% of their mean size) and at most 0.03 eV, and adsorption energies by a mean of 0.04 eV (1% or less of their mean size) and at most 0.14 eV. In 1 case the larger cell gave no barrier. In one more the two cells' lowest sites were unlike structures, 2.8 eV apart.", "In 11 random cases on flat metals, a wider cell changed barriers by a mean of 0.01 eV (3% of their mean size) and at most 0.07 eV, and adsorption energies by a mean of 0.04 eV (1% of their mean size) and at most 0.11 eV. In one more the two cells' lowest sites were unlike structures, 1.1 eV apart."], "meanings": "An adsorption energy is from the clean slab and the free atom, and is negative where the atom binds. A barrier for hopping is the highest saddle on the lowest route that was found from the adatom's lowest site to a copy of it, less that site's energy. A structure counts as rearranged, and not as a site, if an atom of the slab has left its place, or if the adatom lies over 2 Å below where it would touch the slab from above (by covalent radii). In an exchange the adatom takes a surface atom's place, and that atom becomes the adatom. Its barrier also counts from the lowest site.", "doubts": ["Some of these results are doubtful; see the notes after them."], "energies_eV": {"barrier for hopping, in the easiest direction": {"RPBE": 0.699, "r²SCAN+rVV10": 1.173}, "barrier for exchange with a surface atom": {"r²SCAN+rVV10": 1.532}, "adsorption energy": {"RPBE": -4.701, "r²SCAN+rVV10": -5.632}}, "rates_per_second": {"about": "At 25, 100, 250 and 400 °C, for crossing one copy of that saddle from the site that its barrier counts from, by transition-state theory with no tunnelling or recrossing. Every method takes RPBE's prefactors, which treat the adatom alone, on a held slab, as a quantum harmonic oscillator. The prefactors haven't been checked against measurements, and an error of 0.1 eV in a barrier changes a rate 49-fold at 25 °C and 5.6-fold at 400 °C.", "hopping, in the easiest direction": {"prefactor": "3.2e12, 3.2e12, 3.1e12, 3.1e12 (from vibrations of 2.9, 2.9 and 5.8 THz at the site, and 2.7 and 5.6 THz across the saddle)", "RPBE": "4.8e0, 1.1e3, 5.8e5, 1.8e7", "r²SCAN+rVV10": "4.7e-8, 4.5e-4, 1.6e1, 5.2e3", "fastest_over_slowest": "1.0e8, 2.5e6, 3.7e4, 3.5e3"}, "exchange with a surface atom": {"prefactor": "3.2e12, 3.2e12, 3.1e12, 3.1e12 (assumed to be that for hopping in the easiest direction, so these rates may be tenfold off or more)", "r²SCAN+rVV10": "4.0e-14, 6.4e-9, 5.5e-3, 1.1e1"}}, "routes_in_RPBE": {"barrier for hopping, in the easiest direction": "Routes of this height span the whole plane. On the corrected potential one of them has 2 moves, of 2.9 and 2.9 Å, and advances by (2.5, -4.3) Å."}, "sites_and_saddles_in_RPBE": {"lowest site": {"place": "an hcp hollow (above an atom of the second layer)", "nearest_neighbours_A": "3 Co at 2.36", "height_over_the_clean_slab's_outermost_atom_A": 1.44, "most_displaced_atom_of_the_slab": "Co, by 0.08 Å", "adatom's_Bader_charge_e": -0.25, "adatom's_Hirshfeld_moment_muB_along_the_top_layer's": 1.9, "change_in_the_work_function_eV": -0.31, "atoms_around_the_adatom_A": "Ru 0.00 0.00 0.00; Co 0.00 1.54 -1.79; Co -1.33 -0.77 -1.79; Co 1.33 -0.77 -1.79; Mn -2.48 1.43 -1.40; Mn 2.48 1.43 -1.40; Mn 0.00 -2.87 -1.40; Co 0.00 0.00 -3.77"}, "saddle of the hop": {"energy_over_the_lowest_site_eV": 0.699, "place": "0.2 Å from a bridge", "nearest_neighbours_A": "1 Mn at 2.28, 1 Co at 2.29, 1 Co at 2.54", "height_over_the_clean_slab's_outermost_atom_A": 1.43, "most_displaced_atom_of_the_slab": "Mn, by 0.34 Å", "adatom's_Bader_charge_e": -0.23, "adatom's_Hirshfeld_moment_muB_along_the_top_layer's": 1.35, "change_in_the_work_function_eV": -0.31, "adatom's_rough_share_of_the_motion_along_the_path": 0.88, "atoms_around_the_adatom_A": "Ru 0.00 0.00 0.00; Mn 0.51 -1.35 -1.76; Co -0.84 0.99 -1.89; Co 1.70 0.86 -1.67; Co -1.97 -1.25 -1.68; Co 0.49 3.11 -1.80; Co 3.00 -1.27 -1.78; Co -3.30 0.92 -1.81; Co -0.78 -0.55 -3.80; Co -0.76 -3.46 -1.79; Mn -2.05 3.11 -1.40; Co 0.50 1.63 -3.79"}, "other site 1": {"energy_over_the_lowest_site_eV": 0.033, "place": "an fcc hollow (above no atom of the second layer)", "nearest_neighbours_A": "3 Co at 2.37", "height_over_the_clean_slab's_outermost_atom_A": 1.47, "most_displaced_atom_of_the_slab": "Co, by 0.10 Å", "adatom's_Bader_charge_e": -0.25, "adatom's_Hirshfeld_moment_muB_along_the_top_layer's": 1.98, "change_in_the_work_function_eV": -0.35, "atoms_around_the_adatom_A": "Ru 0.00 0.00 0.00; Co 0.00 -1.53 -1.81; Co -1.32 0.77 -1.81; Co 1.32 0.77 -1.81; Mn 2.48 -1.43 -1.39; Mn -2.48 -1.43 -1.40; Mn 0.00 2.86 -1.40; Co -1.27 -0.73 -3.80; Co 0.00 1.46 -3.80; Co 1.27 -0.73 -3.80"}}, "in_the_other_searches": {"r²SCAN+rVV10": {"lowest site": {"place": "an fcc hollow (above no atom of the second layer)", "nearest_neighbours_A": "3 Co at 2.35", "size_of_the_adatom's_moment_muB": 2.3}, "saddle of the easiest hop": {"place": "0.4 Å from the site atop an atom", "nearest_neighbours_A": "1 Co at 2.22, 1 Mn at 2.54", "size_of_the_adatom's_moment_muB": 2.27}}}, "clean_surface": {"work_function_eV": {"RPBE": 4.51, "r²SCAN+rVV10": 4.47}, "top_layer's_d_band_centre_from_the_Fermi_level_eV": {"RPBE": {"Co": -1.25, "Mn": -0.21}}, "largest_Hirshfeld_moment_of_an_atom_muB": {"RPBE": 3.58, "r²SCAN+rVV10": 4.08}}, "free_atom": {"moment_muB": {"RPBE": 4.0, "r²SCAN+rVV10": 4.0}}, "notes_on_the_results": {"doubts": ["For the saddle of the hop, the program warned in RPBE that a lower magnetic order may exist."]}, "run_times": ["r²SCAN+rVV10 relaxation of a bulk metal in the DFT code (2 atoms): 14 s on 8 vCPUs (AMD EPYC).", "r²SCAN+rVV10 relaxation of a clean slab (64 atoms): 378 s on 16 vCPUs (AMD EPYC).", "RPBE relaxation of a bulk metal in the DFT code (2 atoms): 13 s on 8 vCPUs (AMD EPYC).", "RPBE relaxation of a clean slab, 2 runs (64 atoms): 89 to 231 s each on 16 vCPUs (Intel Xeon).", "search for sites and paths on the learned potential PET-OMat-S v1.0.0 (65 atoms): 162 s on 8 vCPUs (Intel Xeon).", "RPBE single points that steer the search in the DFT code, 5 runs (65 atoms): 52 to 142 s each on 16 vCPUs (AMD EPYC, Intel Xeon).", "search for sites and paths on the learned potential PET-OMat-S v1.0.0, corrected to the DFT points so far, 12 runs (65 atoms): 122 to 540 s each on 8 vCPUs (AMD EPYC, Intel Xeon).", "RPBE points that settle a minimum, and its search for lower states, in the DFT code, 2 runs (65 atoms): 209 to 616 s each on 16 vCPUs (AMD EPYC, Intel Xeon).", "RPBE points that settle a saddle, and its search for lower states, in the DFT code (65 atoms): 268 s on 16 vCPUs (AMD EPYC).", "RPBE single point of a clean slab, with the search for lower states, in the DFT code (64 atoms): 142 s on 16 vCPUs (AMD EPYC).", "RPBE states of a free atom in the DFT code (1 atoms): 16 s on 8 vCPUs (AMD EPYC).", "RPBE single points for the adatom's vibrations in the DFT code, 2 runs (65 atoms): 327 to 329 s each on 16 vCPUs (Intel Xeon).", "r²SCAN+rVV10 single point of a clean slab, with the search for lower states, in the DFT code (64 atoms): 355 s on 16 vCPUs (AMD EPYC).", "r²SCAN+rVV10 states of a free atom in the DFT code (1 atoms): 43 s on 8 vCPUs (AMD EPYC).", "r²SCAN+rVV10 points that settle a minimum, and its search for lower states, in the DFT code, 3 runs (65 atoms): 664 to 880 s each on 16 vCPUs (AMD EPYC 9755, Intel Xeon).", "r²SCAN+rVV10 points that settle a saddle, and its search for lower states, in the DFT code, 3 runs (65 atoms): 1,494 to 3,379 s each on 16 vCPUs (Intel Xeon, Intel Xeon 6975P-C).", "r²SCAN+rVV10 single points that steer the search in the DFT code, 4 runs (65 atoms): 182 to 342 s each on 16 vCPUs (AMD EPYC, Intel Xeon)."]}